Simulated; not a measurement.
{"formula": "RbV2SbO8", "space_group": "Pnma", "property": "refractive index and optical absorption", "method": {"name": "r²SCAN by independent particles, moved to HSE06's gap, without excitons, local fields, phonons or spin–orbit coupling", "program": "dft", "known_error": "In our tests on 54 crystals with direct gaps over 1.2 eV, it missed the refractive index measured below the gap by 3% on average, while Abbe numbers were about a quarter too high, and absorption near the edge was often only half the measured."}, "notes": ["If p, d or f levels of Sb form a band edge, spin–orbit coupling mixes them, which can brighten a weak or forbidden transition, though not one that parity forbids, and can shrink the spread between polarisations.", "The onsets share the error of HSE06's gap. In our tests on 35 oxides of early transition metals to which it gave over 4 eV, HSE06's gap was always wider than the measured one, mostly an edge of absorption, by 1.0 eV on average.", "Coordinates of k are in the reciprocal axes of the conventional cell.", "The remaining notes are on the crystal's structure and ground state.", "In a chromate or an alkali metal's vanadate, the gap in r²SCAN can be too wide, as four were by 15 to 23% in our tests."], "structure": {"cell": {"a": 14.912, "b": 5.563, "c": 8.754}, "sites": [["Rb", "4c", 0.1118, 0.25, 0.0511], ["V", "4c", 0.2164, 0.25, 0.4823], ["V", "4c", 0.4784, 0.25, 0.7952], ["Sb", "4c", 0.3752, 0.25, 0.1734], ["O", "4c", 0.1315, 0.25, 0.3718], ["O", "4c", 0.3156, 0.25, 0.3744], ["O", "4c", 0.3945, 0.25, 0.6801], ["O", "4c", 0.4448, 0.25, 0.9827], ["O", "8d", 0.0437, 0.5022, 0.7561], ["O", "8d", 0.2105, 0.508, 0.5978]], "relaxed_in": "r²SCAN", "starting_structure": "a measured one from the Crystallography Open Database"}, "values": {"refractive_index_at_long_wavelengths": 1.91, "electronic_permittivity": 3.63, "refractive_index_at_589_nm": 1.95, "refractive_index_at_589_nm_by_polarisation": {"along a": 1.98, "along b": 1.91, "along c": 1.97}, "birefringence_at_long_wavelengths": 0.071, "birefringence_at_589_nm": 0.074, "abbe_number": 27, "onset_of_direct_absorption_at_1_per_μm_eV": 4.81, "onset_above_band_gap_eV": 0.24, "onset_of_direct_absorption_at_10_per_μm_eV": 5.05, "direct_absorption_at_589_nm_per_μm": 0, "efficiency_of_an_ideal_solar_cell_0.5_μm_thick_by_direct_absorption_percent": 0.0}, "ground_state": {"method": "r²SCAN", "program": "dft", "energy_above_hull_meV_per_atom": 0, "magnetic_order": "none"}, "notes_on_the_results": {"notes": ["Every transition is moved up by 1.16 eV, which makes the least direct gap 4.66 eV, as in HSE06. The band gap in HSE06 is 4.57 eV, and without phonons nothing is absorbed between the two.", "The transition across r²SCAN's least direct gap, at the zone-boundary point k = (0, 0.5, 0.5), is forbidden or nearly so: its Kane energy 2|p|²/m is under 0.01 eV. The first transition at that point whose mean Kane energy is 1 eV or more lies 1.08 eV higher.", "Some polarisation reaches 1 per μm at 4.78 eV, and at 4.95 eV all of them do, a spread of 0.18 eV. By axis, it is first reached at 4.78 eV along a, 4.95 eV along b and 4.78 eV along c.", "Up to 12 eV, the mean ε₂, smoothed by 0.1 eV, has 5 peaks, of which the lowest in energy and the most prominent are 4.3 at 5.7 eV, 4.6 at 7.3 eV, 4.1 at 8.3 eV and 4.5 at 9.3 eV."]}, "run_times": {"this_property": ["HSE06 single point with band energies (48 atoms, 8 k-points, bands at 5 k-points): 64 s on 32 vCPUs (AMD EPYC).", "r²SCAN single point with independent-particle optics (48 atoms, 30 k-points, 387 bands, k·p interpolation between the k-points): 75 s on 16 vCPUs (AMD EPYC).", "r²SCAN single point with independent-particle optics (48 atoms, 30 k-points, 1 k-point for the optics, 117 empty bands): 45 s on 16 vCPUs (AMD EPYC).", "Together these used 66 vCPU-minutes."]}}